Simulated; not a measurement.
{"formula": "KSb5S8", "space_group": "Pc", "property": "relaxed structure and ground state", "method": {"name": "optB86b-vdW", "program": "VASP 6.6.1", "in_general": "The crystal is relaxed with density functional theory in VASP, a plane-wave PAW code, using optB86b-vdW, a nonlocal van der Waals functional, with spin. DFT starts from a learned potential's guess (PET-MAD or PET-OMat) where that lies near the starting structure, and from the starting structure too where the guess goes far. A few collinear magnetic orders are tried wherever a moment survives, and the relaxation keeps the starting symmetry unless such an order lowers it. All this is at 0 K, for perfectly ordered crystals, without zero-point energy, spin–orbit coupling or a Hubbard U. VASP gives the energies, forces and stresses, and our own optimiser moves the atoms and the cell, with the stress corrected for the finite cutoff."}, "values": {"volume_Å3_per_atom": 25.59, "density_g_per_cm3": 4.19, "formation_energy_eV_per_atom": -0.457, "band_gap_eV": 1.42, "least_direct_gap_eV": 1.43, "magnetic_order": "none"}, "structure": {"cell": {"a": 8.223, "b": 19.42, "c": 11.987, "beta": 131.54}, "sites": [["K", "2a", 0, 0.0504, 0], ["K", "2a", 0.0738, 0.4422, 0.2661], ["Sb", "2a", 0.0637, 0.1328, 0.734], ["Sb", "2a", 0.2571, 0.2624, 0.2499], ["Sb", "2a", 0.2776, 0.2279, 0.5527], ["Sb", "2a", 0.4447, 0.3679, 0.0535], ["Sb", "2a", 0.4951, 0.0471, 0.4697], ["Sb", "2a", 0.4993, 0.4568, 0.7165], ["Sb", "2a", 0.6755, 0.1504, 0.2912], ["Sb", "2a", 0.6784, 0.212, -0.0005], ["Sb", "2a", 0.8703, 0.2865, 0.8062], ["Sb", "2a", 0.9101, 0.3525, 0.5287], ["S", "2a", 0.0417, 0.1575, 0.2166], ["S", "2a", 0.057, 0.4009, 0.8473], ["S", "2a", 0.081, 0.11, 0.5379], ["S", "2a", 0.0902, 0.4623, 0.5444], ["S", "2a", 0.2547, 0.2779, 0.7327], ["S", "2a", 0.2889, 0.2239, 0.071], ["S", "2a", 0.4311, 0.0835, 0.9591], ["S", "2a", 0.4708, 0.4013, 0.264], ["S", "2a", 0.5065, 0.3436, 0.5933], ["S", "2a", 0.5151, 0.0344, 0.2751], ["S", "2a", 0.5522, 0.4912, 0.0515], ["S", "2a", 0.6357, 0.1964, 0.4672], ["S", "2a", 0.6559, 0.1654, 0.7999], ["S", "2a", 0.8569, 0.3236, 0.0025], ["S", "2a", 0.8826, 0.0183, 0.6901], ["S", "2a", 0.9063, 0.2938, 0.3414]], "relaxed_in": "optB86b-vdW", "starting_structure": "a calculated one from the Materials Project", "before_relaxation": {"space_group": "Pc", "cell": {"a": 8.375, "b": 19.658, "c": 12.339, "beta": 131.91}, "sites": [["K", "2a", 0, 0.0506, 0], ["K", "2a", 0.0701, 0.4425, 0.2672], ["Sb", "2a", 0.0694, 0.1277, 0.739], ["Sb", "2a", 0.2727, 0.2591, 0.261], ["Sb", "2a", 0.2852, 0.2284, 0.5671], ["Sb", "2a", 0.4382, 0.3729, 0.059], ["Sb", "2a", 0.4984, 0.0451, 0.4709], ["Sb", "2a", 0.4991, 0.4591, 0.72], ["Sb", "2a", 0.6744, 0.1516, 0.2994], ["Sb", "2a", 0.695, 0.2163, 0.0095], ["Sb", "2a", 0.8708, 0.2893, 0.8156], ["Sb", "2a", 0.9265, 0.3507, 0.5367], ["S", "2a", 0.0456, 0.1606, 0.2173], ["S", "2a", 0.0553, 0.4003, 0.8542], ["S", "2a", 0.0817, 0.1117, 0.5479], ["S", "2a", 0.1004, 0.459, 0.5546], ["S", "2a", 0.2536, 0.2793, 0.734], ["S", "2a", 0.3062, 0.2233, 0.0896], ["S", "2a", 0.4256, 0.0807, 0.9591], ["S", "2a", 0.4696, 0.4059, 0.2628], ["S", "2a", 0.5157, 0.341, 0.6089], ["S", "2a", 0.5184, 0.037, 0.2827], ["S", "2a", 0.5389, 0.4934, 0.0532], ["S", "2a", 0.6364, 0.1969, 0.4676], ["S", "2a", 0.6543, 0.1684, 0.8114], ["S", "2a", 0.8676, 0.3228, 0.0107], ["S", "2a", 0.8795, 0.0176, 0.6876], ["S", "2a", 0.9205, 0.2935, 0.3573]]}}, "notes_on_the_results": {"notes": ["Relaxed KSb₅S₈: space group Pc, 56 atoms in the primitive cell, 25.59 Å³ per atom, 4.19 g/cm³", "Neighbours: K1 has 9 S (7 at 3.12 to 3.41 and 2 at 3.88 to 3.94 Å) and 1 Sb at 3.90 Å [1 more S at 4.42 Å]. K2 has 9 S at 3.23 to 3.63 Å. Sb1 and Sb10 have 5 S (3 at 2.49 to 2.63 and 2 at 2.97 to 3.29 Å) [1 more S at 3.55 to 3.60 Å]. Sb2 has 5 S at 2.44 to 3.16 Å [1 more S at 3.53 Å]. Sb3 has 5 S at 2.48 to 2.78 Å [SbS₅ square pyramid]. Sb4 has 5 S (3 at 2.47 to 2.56 and 2 at 3.14 to 3.32 Å) [SbS₃ trigonal pyramid; 1 more S at 3.51 Å]. Sb5 has 4 S (3 at 2.46 to 2.58 and 1 at 3.13 Å) [SbS₃ trigonal pyramid; 1 more S at 3.56 Å]. Sb6 has 4 S at 2.50 to 2.86 Å [SbS₄, all to one side, with angles of 79 to 160°]. Sb7 has 6 S (4 at 2.51 to 2.83 and 2 at 3.19 to 3.31 Å) [1 more S at 3.67 Å]. Sb8 has 5 S (3 at 2.45 to 2.60 and 2 at 3.04 to 3.05 Å) [1 more S at 3.56 Å]. Sb9 has 5 S (3 at 2.53 to 2.56 and 2 at 2.91 to 2.99 Å). S1 has 2 Sb at 2.55 Å (93° apart) and 1 K at 3.16 Å. S2 has 3 Sb (1 at 2.50, 1 at 2.56 and 1 at 3.29 Å, the nearest two 100° apart) and 1 K at 3.23 Å. S3 and S14 have 3 Sb at 2.49 to 2.84 Å and 1 K at 3.15 to 3.32 Å. S4, S10, S11 and S15 have 2 Sb at 2.46 to 2.56 Å (97 to 115° apart) and 2 K at 3.22 to 3.41 Å. S5 has 4 Sb (2 at 2.48 to 2.63 and 2 at 3.04 to 3.23 Å, the nearest two 94° apart). S6 has 4 Sb (1 at 2.44 and 3 at 2.83 to 3.14 Å) and 1 K at 3.88 Å. S7 has 4 Sb (2 at 2.55 to 2.58 and 2 at 3.05 to 3.31 Å, the nearest two 119° apart) and 1 K at 3.94 Å. S8 has 4 Sb (1 at 2.47 and 3 at 2.86 to 3.16 Å) and 1 K at 3.38 Å. S9 has 3 Sb (1 at 2.56, 1 at 2.67 and 1 at 2.76 Å) and 1 K at 3.63 Å. S12 has 4 Sb at 2.51 to 3.13 Å. S13 has 3 Sb (1 at 2.45, 1 at 2.78 and 1 at 2.91 Å) and 1 K at 3.12 Å. S16 has 5 Sb (2 at 2.50 to 2.67 and 3 at 3.19 to 3.56 Å, the nearest two 92° apart) and 1 K at 3.56 Å. The shortest Sb–Sb distance is 3.58 Å and K–Sb 3.86 Å.", "DFT ends in this structure both from the starting structure and from a learned potential's guess.", "Formation energy: −0.457 eV per atom, from bcc K (space group Im-3m), rhombohedral Sb (space group R-3m) and orthorhombic S₈ (space group Fddd).", "Magnetism: no moments survive from a start with parallel spins.", "Band gap (optB86b-vdW): 1.42 eV, indirect, from a point near k = (0.22, 0.07, 0.21) to a point near k = (0.18, 0.05, 0.13). At their nearest, the two edges' k-points lie 0.09 Å⁻¹ apart. The least direct gap is 1.43 eV, at a point near k = (0.22, 0.04, 0.13). Here k is in the reciprocal axes of the conventional cell."]}, "run_times": {"this_calculation": ["The learned potential PET-MAD, first guess at the structure, which DFT may not use (56 atoms): 15 s on 4 vCPUs (Intel Xeon).", "VASP, optB86b-vdW single point, 3 runs (56 atoms): from 7.7 min (4 k-points, spin-polarised, light settings) to 17 min (16 k-points) on 32 vCPUs (AMD EPYC), summing to 32 min.", "The learned potential PET-OMat, finite-difference Hessian to precondition DFT's relaxation, 2 runs (56 atoms): 34 to 35 s each on 4 vCPUs (AMD EPYC).", "VASP, optB86b-vdW relaxation, 2 runs (56 atoms, 4 k-points): 25 min (5 steps) and 34 min (7 steps) on 32 vCPUs (AMD EPYC).", "VASP, optB86b-vdW single point with band energies (56 atoms, 8 k-points, bands at 136 k-points): 4.1 h on 32 vCPUs (AMD EPYC).", "Together these used 180 vCPU-hours."]}}